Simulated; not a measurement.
{"formula": "BaIn2Te4", "space_group": "Cccm", "property": "electronic permittivity and Born charges", "method": {"name": "HSE06 perturbation theory, with the ions held, on the structure from r²SCAN+rVV10", "program": "dft", "known_error": "In our tests of HSE06 on 19 crystals without moments, the electronic permittivity was typically 2% from the measured one, and at worst 35% too low."}, "notes": ["Those differ slightly, which adds to the error of any difference between the runs, and can by itself fail a check.", "The structure's stability wasn't tested in HSE06.", "The values leave out spin–orbit coupling.", "The remaining notes are on the crystal's structure and ground state.", "The gap in r²SCAN+rVV10 is typically 20 to 30% too narrow, by our tests.", "With spin–orbit coupling a gap in r²SCAN+rVV10 is usually too narrow, so it needn't be nearer the real one than the gap without."], "caution": "Some of these results are doubtful; see the notes after them.", "structure": {"cell": {"a": 7.177, "b": 12.089, "c": 12.185}, "sites": [["Ba", "4a", 0, 0, 0.25], ["In", "8l", 0.0017, 0.2611, 0], ["Te", "8k", 0.25, 0.25, 0.1787], ["Te", "8l", 0.2343, 0.9284, 0]], "relaxed_in": "r²SCAN+rVV10", "starting_structure": "a calculated one from the Materials Project"}, "values": {"electronic_permittivity": null, "refractive_index": null, "principal_refractive_indices": null, "birefringence": null, "reflectance_below_the_gap": null, "electronic_polarisability_Å3_per_formula_unit": null, "electronic_permittivity_tensor": null, "born_charges_e": null}, "ground_state": {"method": "r²SCAN+rVV10", "program": "dft", "energy_above_hull_meV_per_atom": 0, "magnetic_order": "none"}, "notes_on_the_results": {"notes": ["The numbers that follow are only as calculated, and are too unsure to count as results. The response to a field didn't converge with the k-points of our usual mesh, and a run on a finer one gave no result.", "Electronic permittivity ε∞, with the ions held: 8.20 along a, 6.20 along b and 6.41 along c, with a mean of 6.94. Well below the gap and above the vibrations, the mean gives a refractive index of 2.634, and the birefringence is 0.373.", "Born charges in e, as means over directions: Ba +2.72 (principal values +2.04, +3.03 and +3.09), In +2.80 (principal values +2.27, +2.31 and +3.82), Te1 −2.07 (principal values −2.59, −2.13 and −1.49), Te2 −2.09 (principal values −2.59, −1.99 and −1.68).", "Where the gap without exact exchange is narrow or closed, as it is here, HSE06's electronic permittivity can be far off."]}, "run_times": {"this_property": ["HSE06 single point (14 atoms, 18 k-points): 23 s on 16 vCPUs (AMD EPYC).", "HSE06 DFPT permittivity and Born charges with their ground state (14 atoms, 18 k-points): 17 min on 32 vCPUs (AMD EPYC).", "r²SCAN DFPT permittivity and Born charges with their ground state (14 atoms, 18 k-points): 2.6 min on 16 vCPUs (AMD EPYC).", "r²SCAN DFPT permittivity and Born charges with their ground state (14 atoms, 48 k-points, further k-points of its own for the field's response): 86 s on 16 vCPUs (AMD EPYC).", "HSE06 DFPT permittivity and Born charges with their ground state, unfinished (14 atoms, 75 k-points): 10 h on 32 vCPUs (AMD EPYC).", "Together these used 330 vCPU-hours."]}}